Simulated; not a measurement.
{"formula": "CaW2Al4", "space_group": "I4/mmm", "property": "relaxed structure and formation energy", "method": {"name": "r²SCAN", "program": "dft", "known_error": "On alloys and other crystals with few anions or none in our tests, it missed measured formation enthalpies by 0.05 eV per atom and volumes by 1.5% on average. Its competing phases and elements may have used any of our builds. Put on one zero, their energies agreed within 0.13 meV per atom in nine of ten, but about one magnetic run in fifty ended in another state."}, "notes": ["A learned potential took the relaxation's first steps, and DFT finished it. No distortion of lower symmetry was looked for, except any that an order of spins or orbitals brings, so the crystal may be unstable against one.", "The values with spin–orbit coupling rest on a further run, with no atom moved. All the others leave it out.", "The hull is built from a list of measured and predicted phases of these elements, in the same method. Most of those were relaxed by a learned potential and then loosely by DFT, which in a few left the potential's cell as it was.", "In our tests the cohesive energies of 22 transition metals missed by 0.4 eV per atom on average, and a compound carries its elements' errors in proportion.", "The states at the Fermi level are averaged over about 0.1 eV.", "The formation energy is relative to fcc Ca, bcc W and fcc Al.", "Our list of phases has no other structure of this formula, so none was compared."], "values": {"formation_energy_eV_per_atom": -0.191, "energy_above_hull_meV_per_atom": 46, "cohesive_energy_eV_per_atom": 4.82, "band_gap_eV": 0.0, "states_at_fermi_level_per_eV_per_atom": 0.51, "unenhanced_sommerfeld_coefficient_mJ_per_K2_per_mol_of_atoms": 1.19, "density_g_per_cm3": 7.08, "volume_Å3_per_atom": 17.27, "magnetic_order": "none", "formation_energy_with_spin_orbit_eV_per_atom": -0.186, "band_gap_with_spin_orbit_eV": 0.0, "states_at_fermi_level_with_spin_orbit_per_eV_per_atom": 0.5, "dimensions_of_bonding": 3, "is_polar": false, "nearest_neighbours_Å": {"Al–Al": 2.64, "W–W": 2.66, "Ca–Al": 2.9}, "neighbours": {"Ca": "12 Al (4 at 2.90 and 8 at 3.25 Å)", "W": "2 W at 2.66 Å and 8 Al at 2.78 Å", "Al": "4 Al (2 at 2.64 and 2 at 2.85 Å), 4 W at 2.78 Å and 3 Ca (1 at 2.90 and 2 at 3.25 Å)"}, "shortest_distances_of_other_pairs_Å": {"Ca–W": 3.62}, "lowest_mixture_of_other_formulas": [{"formula": "CaAl2", "space_group": "Fd-3m", "share_of_atoms": 0.429, "formation_energy_eV_per_atom": -0.363, "structure_is_from": "the Materials Project"}, {"formula": "W3Al8", "space_group": "C2/m", "share_of_atoms": 0.299, "formation_energy_eV_per_atom": -0.2, "structure_is_by_analogy": true}, {"formula": "W3Al", "space_group": "Pm-3n", "share_of_atoms": 0.272, "formation_energy_eV_per_atom": -0.082, "structure_is_by_analogy": true}], "energy_above_that_mixture_meV_per_atom": 46}, "structure": {"cell": {"a": 6.739, "c": 5.324}, "sites": [["Ca", "2a", 0, 0, 0], ["W", "4d", 0, 0.5, 0.25], ["Al", "8h", 0.3041, 0.3041, 0]], "relaxed_in": "r²SCAN", "before_relaxation": {"source": "a calculated one, made by putting other elements into a structure from the Materials Project or the Crystallography Open Database and relaxing it with the learned potential PET-OMat", "space_group": "I4/mmm", "cell": {"a": 6.786, "c": 5.331}, "sites": [["Ca", "2a", 0, 0, 0], ["W", "4d", 0, 0.5, 0.25], ["Al", "8h", 0.3031, 0.3031, 0]]}}, "notes_on_the_results": {"notes": ["No lower state came from starting with parallel or opposed spins."]}, "run_times": {"relaxation_and_ground_state": ["r²SCAN single point, 9 runs: from 6 s to 15 s (both of those: 7 atoms, 256 k-points, spin-polarised, light settings) on 4 vCPUs, summing to 94 s.", "r²SCAN single point (14 atoms, 128 k-points, spin-polarised, light settings): 10 s on 16 vCPUs (AMD EPYC).", "r²SCAN relaxation, 2 runs (7 atoms, 4 steps): 7 s (7×7×7 k-mesh) and 13 s (720 k-points) on 4 vCPUs.", "r²SCAN single point with band energies (7 atoms, 360 k-points, bands at 216 k-points): 9 s on 4 vCPUs (Intel Xeon 6975P-C).", "r²SCAN single point with density of states (7 atoms, 6×6×6 k-mesh, 12×12×12 k-mesh for the density of states): 11 s on 4 vCPUs (Intel Xeon Platinum 8488C).", "r²SCAN+SOC single point with density of states (7 atoms, 6×6×6 k-mesh, 12×12×12 k-mesh for the density of states): 14 s on 16 vCPUs (AMD EPYC).", "Together these used 15 vCPU-minutes."]}}